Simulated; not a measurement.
{"formula": "CaIn2Sb2", "space_group": "R-3m", "property": "band gap", "method": {"name": "HSE06, without phonons or spin–orbit coupling, but for the values that name the coupling", "program": "dft", "known_error": "In our tests HSE06 closed several narrow gaps, of up to 0.3 eV, and an optical one of 0.75 eV. A zero can also be false where the real crystal has a lower symmetry."}, "values": {"band_gap_eV": 0.0, "band_gap_with_spin_orbit_eV": 0.0}, "structure": {"cell": {"a": 4.471, "c": 27.507}, "sites": [["Ca", "3a", 0, 0, 0], ["In", "6c", 0, 0, 0.4495], ["Sb", "6c", 0, 0, 0.263]], "relaxed_in": "r²SCAN+rVV10", "starting_structure": "a calculated one from the Alexandria database"}, "ground_state": {"method": "r²SCAN+rVV10", "program": "dft", "energy_above_hull_meV_per_atom": 0, "band_gap_eV": 0.0, "band_gap_with_spin_orbit_eV": 0.0, "magnetic_order": "none"}, "notes_on_the_results": {"notes": ["The valence and conduction bands overlap, by at least 0.27 eV.", "When HSE06 is made self-consistent with spin–orbit coupling, any gap is still under 0.05 eV."]}, "run_times": {"this_property": ["HSE06 single point with band energies (5 atoms, 100 k-points, bands at 2 k-points): 19 s on 16 vCPUs (AMD EPYC).", "HSE06+SOC single point with band energies (5 atoms, 100 k-points, bands at 2 k-points): 2.0 min on 16 vCPUs (AMD EPYC).", "Together these used 38 vCPU-minutes."]}}